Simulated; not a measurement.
{"property": "adsorption energy", "adsorbate": "H2O", "adsorbate_name": "water", "adsorbate_formula": "H2O", "surface": "Ir(111), with a quarter layer of O in fcc hollows (2×2)", "series": ["Adsorption of the hydrides of C, N, O and F on Ir(111), with a quarter layer of O in fcc hollows (2×2), changing the element", "Adsorption of the hydrides of group 16 on Ir(111), with a quarter layer of O in fcc hollows (2×2), changing the element", "Adsorption of water and the alcohols, ROH, on Ir(111), with a quarter layer of O in fcc hollows (2×2), changing the group R", "Adsorption of OHx on Ir(111), with a quarter layer of O in fcc hollows (2×2), changing the number of H", "Adsorption of oxidants on Ir(111), with a quarter layer of O in fcc hollows (2×2), changing the oxidant", "Adsorption of H2O on metals with adsorbed O, changing the metal, with its usual cover of O"], "definition": "The energy of the slab with one adsorbate, less those of the relaxed clean slab and the free adsorbate, so that a negative one means binding. It has no zero-point, thermal or spin–orbit term.", "method": "Plane-wave PAW DFT, with a dipole correction and Gaussian smearing of 0.2 eV, extrapolated to none. r²SCAN+rVV10 relaxed the slabs at a cutoff of 570 eV with a shifted 2×2 mesh, and their energies are single points with a shifted 3×3 mesh. rev-vdW-DF2, vdW-DF2 and RPBE each relaxed the lowest structure and its references again, with no search of its own (so a looser form may be lower in it) and with the slab scaled to its own lattice, at 510 eV (570 for vdW-DF2). The free adsorbate is in a box, at Γ with 0.01 eV of smearing. The DFT code's cutoffs are the middle of a smooth edge, and its single points have its search for lower electronic states. The slab's runs have no spin.", "slab": "The slab was cut from the bulk crystal, with 4 atomic layers. The lowest 2 are held at the bulk's places. Its cell has 64 Ir and 4 O, and one adsorbate on one side, which is 0.98 per nm².", "search": "The learned potential PET-MAD with D3 and another learned potential proposed poses from 208 starts and 24 further moves. DFT took a few steps in 10 trials, and went on to relax 3. The search was for the whole molecule, and didn't look for its reactions, whose products may lie much lower. Starts were put in contact, so a barrier may lie between the gas and a structure here.", "known_errors": "This sort of face wasn't checked against measurements. On others r²SCAN+rVV10 mostly bound small adsorbates too strongly, with mean errors of 23% for atoms, radicals and CO on bare metals, 31% for other molecules there and 41% on bare conducting compounds. Against the RPA on its own structures, on Cu, Ru, Mo and TiN, r²SCAN+rVV10 bound molecules more strongly by 0.42 eV on average (44%, in 38 cases), and atoms and radicals by 0.45 eV (12%, in 17). rev-vdW-DF2 did so by 21% and 13%. In 70 random cases, two searches that were at least as thorough as this one differed by over 0.05 eV in five (by up to 1.2 eV, or about 50%), and in a sixth only one of them found a minimum with the molecule whole. So a lower structure is missed in a few per cent or more. In 25 cases, 1.3 to 2 times the area moved the energy by 0.02 eV on average (1%), and 0.19 at most. On ten metallic faces two more held layers moved CO's and O's energies by 0.06 eV on average (2%), and by 0.13 at most. ", "adsorption_energy_eV": {"r²SCAN+rVV10": -0.9, "rev-vdW-DF2": -0.72, "vdW-DF2": -0.49, "RPBE": -0.25}, "agreement": "The 4 functionals agree on the sign. They span 0.65 eV, or 72% of r²SCAN+rVV10's value.", "log10_of_the_desorption_rate_per_s": {"about": "Only an estimate, which takes the binding energy for the barrier. Its prefactor of 1e15 per second is assumed, and could be off by two or three powers of ten. Each 0.1 eV of error in the energy is about another, and r²SCAN+rVV10 mostly binds too strongly, so the true rate is probably higher, and may lie outside the range. A reaction may come first.", "150 °C": {"r²SCAN+rVV10": 4, "range_over_the_functionals": [4, 12]}, "300 °C": {"r²SCAN+rVV10": 7, "range_over_the_functionals": [7, 13]}}, "in_r²SCAN+rVV10": {"geometry": {"about": "A bond here is a distance within 0.4 Å of the sum of two covalent radii, or 0.3 Å with H.", "binding": "Its O is bonded to 1 Ir of the surface.", "bonds_to_the_surface": {"adsorbate O (which had bonds to 2 H) to surface Ir": {"ang": [2.23], "bond_index_ICOBI": [0.23]}}, "height_of_its_lowest_O_over_the_outermost_O_ang": 0.98, "its_most_changed_bonds_free_and_adsorbed_ang": {"O–H": [[0.96, 0.97], [0.96, 0.97]]}, "angles_free_and_adsorbed_deg": {"at its bonded O": [[104.4], [106.3]]}, "largest_move_in_the_slab_but_for_H_ang": {"O": 0.04}, "shortest_distance_to_its_periodic_images_ang": 9.29}, "parts_of_the_energy_eV": {"straining_the_slab": 0.06, "straining_the_adsorbate": 0.01, "joining_the_two_in_those_shapes": -0.97}, "rVV10's_term_within_the_whole_eV": -0.18, "bader_charges_e": {"net_on_the_adsorbate's_atoms": 0.12, "at_its_closest_bonds_before_and_after": {"adsorbate O (which had bonds to 2 H)": [-1.14, -1.12], "surface Ir": [-0.06, 0.11]}}, "dipole_of_the_free_adsorbate_debye": 1.84, "work_function_clean_and_covered_eV": [5.76, 5.15], "d_band_centre_of_the_clean_site_from_the_fermi_level_eV": {"Ir": -2.27}, "vibrations": {"about": "Harmonic and unscaled. The slab is fixed. Modes against the surface are rough, and those under 100 cm⁻¹ aren't listed.", "free_per_cm": [3914, 3808, 1639], "adsorbed_per_cm": [3742, 3649, 1601, 704, 635, 290, 194, 133, 105], "change_of_zero_point_energy_on_adsorption_eV": 0.1}, "other_relaxed_structures": [{"binding": "Its O is near enough to the surface's Ir for a long or partial bond.", "closest_bonds": ["adsorbate O (which had bonds to 2 H) to surface Ir (which had 1 O among its neighbours), 2.52 Å"], "energy_from_the_same_zero_eV": -0.29}], "structure": {"about": "In Å, from the slab's nearest atom, with z along the outward normal.", "cell_ang": [[10.844, 0.0, 0.0], [-5.422, 9.391, 0.0], [0.0, 0.0, 25.0]], "adsorbate": ["O -0.01 0.09 2.23", "H 0.77 0.62 2.47", "H -0.78 0.62 2.46"], "nearest_atoms_of_the_slab": ["Ir 0.00 0.00 0.00", "O -2.69 1.55 1.25", "O 2.69 1.55 1.26", "Ir -1.31 2.40 0.02", "Ir 1.30 2.40 0.02", "Ir -2.73 -0.07 0.02", "Ir 2.72 -0.07 0.02", "O 0.00 -3.13 1.23", "Ir -1.42 -2.32 0.03", "Ir 1.42 -2.33 0.03"]}}, "as_the_other_functionals_relaxed_it": {"rev-vdW-DF2": {"lattice_longer_by_percent": 0.6, "bond_from_its_O_to_Ir_ang": 2.26}, "vdW-DF2": {"lattice_longer_by_percent": 4.0, "bond_from_its_O_to_Ir_ang": 2.42}, "RPBE": {"lattice_longer_by_percent": 1.4, "bond_from_its_O_to_Ir_ang": 2.37}}, "orbital_levels_from_the_vacuum_eV": {"about": "An empty level within 1.2 eV of the vacuum is left out.", "r²SCAN+rVV10": {"free_adsorbate": {"highest_filled": -7.59}}}, "runs_below": "They are those on the slab with its adsorbate, and any that ran out of memory. The references' had like inputs, and are left out with their warnings. The first steps were stopped after six on purpose, which the DFT code can call a failure.", "run_times": ["relaxations with a learned potential, and not DFT (71 atoms): 24 s on one shared H100.", "search for poses with the learned potential PET-MAD-S 1.6.0 and D3 (71 atoms): 641 s on 16 vCPUs (AMD EPYC).", "r²SCAN+rVV10 first steps from several poses in the DFT code, 3 runs (71 atoms): 332 to 785 s each on 8 vCPUs (AMD EPYC).", "r²SCAN+rVV10 relaxation, 2 runs (71 atoms): 190 to 351 s each on 8 vCPUs (AMD EPYC).", "r²SCAN+rVV10 forces at displaced structures, for vibrations, in the DFT code (71 atoms): 1,029 s on 8 vCPUs (AMD EPYC).", "r²SCAN+rVV10 single point, 2 runs (71 atoms): 404 to 763 s each on 8 vCPUs (AMD EPYC).", "rev-vdW-DF2 relaxation (71 atoms): 124 s on 8 vCPUs (AMD EPYC).", "rev-vdW-DF2 single point (71 atoms): 117 s on 8 vCPUs (AMD EPYC).", "vdW-DF2 relaxation (71 atoms): 224 s on 8 vCPUs (AMD EPYC).", "vdW-DF2 single point (71 atoms): 140 s on 8 vCPUs (AMD EPYC).", "RPBE relaxation (71 atoms): 158 s on 8 vCPUs (AMD EPYC).", "RPBE single point (71 atoms): 129 s on 8 vCPUs (AMD EPYC)."]}